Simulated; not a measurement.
{"formula": "Al8SbAs7", "space_group": "F-43m", "property": "electric field gradients and quadrupole couplings", "method": {"name": "r²SCAN", "program": "dft", "known_error": "In our tests on 74 crystals, 83 quadrupole couplings of various elements lay typically 10% from the measured ones, and within 25% four times in five, though small ones can be far off."}, "notes": ["The gradients are for atoms at rest. Vzz is the tensor's principal value of largest size. A coupling is the size of eQVzz/h, for the isotope's tabulated quadrupole moment Q (Stone, IAEA, INDC(NDS)-0833, 2021). A site's number counts its element's sites in the structure's order.", "Spin–orbit coupling is left out, which can move the gradients at and beside Sb. In our tests it moved some heavy elements' by next to nothing, and Bi's in Bi₂Se₃ by over half.", "The remaining notes are on the crystal's structure and ground state.", "The gap in r²SCAN is typically 20 to 30% too narrow, by our tests.", "With spin–orbit coupling a gap in r²SCAN is usually too narrow, so it needn't be nearer the real one than the gap without."], "caution": "Some of these results are doubtful; see the notes after them.", "values": {"sites": {"Al1": {"Vzz_1e21_V_per_m2": -0.129, "asymmetry": 0.0, "isotope": "27Al", "quadrupole_coupling_size_MHz": 0.456, "highest_NQR_line_MHz": 0.137}, "Al2": {"Vzz_1e21_V_per_m2": -0.072, "asymmetry": 0.0, "isotope": "27Al", "quadrupole_coupling_size_MHz": 0.255, "highest_NQR_line_MHz": 0.077}, "Sb": {"Vzz_1e21_V_per_m2": 0.0}, "As1": {"Vzz_1e21_V_per_m2": 0.0}, "As2": {"Vzz_1e21_V_per_m2": -2.64, "asymmetry": 0.23, "Vzz_axis": "along ⟨110⟩", "isotope": "75As", "quadrupole_coupling_size_MHz": 19.9, "highest_NQR_line_MHz": 10.0}}}, "structure": {"cell": {"a": 11.485}, "sites": [["Al", "16e", 0.13, 0.13, 0.13], ["Al", "16e", 0.6246, 0.6246, 0.6246], ["Sb", "4a", 0, 0, 0], ["As", "4b", 0.5, 0.5, 0.5], ["As", "24g", 0.5004, 0.25, 0.25]], "relaxed_in": "r²SCAN", "starting_structure": "an ordered model of a disordered alloy, made by putting other elements into a structure from the Materials Project or the Crystallography Open Database and relaxing it with the learned potential PET-OMat"}, "ground_state": {"method": "r²SCAN", "program": "dft", "energy_above_hull_meV_per_atom": 20, "magnetic_order": "none"}, "notes_on_the_results": {"notes": ["By Löwdin's projections, As2's p orbital along the axis of Vzz holds 1.31 electrons, and the two across it 1.29 each on average. These counts move charge from anions to cations, so they compare only between sites with like neighbours, and to about 0.03 electron. In our tests an imbalance of under 0.2 electron followed the gradient poorly."]}, "run_times": {"this_property": ["r²SCAN single point with electric field gradients (16 atoms, 5×5×5 k-mesh): 11 s on 4 vCPUs (AMD EPYC).", "r²SCAN single point (16 atoms, 5×5×5 k-mesh): 12 s on 4 vCPUs (AMD EPYC).", "Together these used 92 vCPU-seconds."]}}